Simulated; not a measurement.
{"formula": "CuCr2O6", "space_group": "P-1", "property": "infrared spectrum", "method": {"name": "r²SCAN+U (U = 1 eV on Cr), from the harmonic vibrations at Γ and the Born charges, with those charges from Berry phases, and with the electronic permittivity in HSE06", "program": "dft", "known_error": "In our tests of r²SCAN on 200 measured infrared and Raman lines of 41 crystals, half of the frequencies were within 1.6% and nine in ten within 7%, soft ones worst, but no intensity was compared with a measurement; none of those tests was on a magnet."}, "notes": ["In our tests HSE06's electronic permittivity was 5% below the measured one in MnO, and 7 to 25% below PBEsol+U's in four oxides.", "By symmetry, the optical modes are 12Ag, seen in Raman spectra alone; and 12Au, seen in infrared spectra alone.", "Only a few kinds of bond are examined in naming a mode's motion, so it may also stretch others.", "The lines are at their harmonic, transverse frequencies. Stability away from Γ wasn't calculated. Intensities are areas, averaged over directions and for a mole of the formula as it's written. A relative one has the largest as 100, and is null where symmetry forbids the line. Only the main shares of the kinetic energy are given.", "The remaining notes are on the crystal's structure and ground state.", "r²SCAN binds monovalent Cu in oxides too weakly against divalent Cu and the metal, by about 0.1 eV for each Cu atom in our test against measurement. So it makes Cu₂O unstable against CuO and Cu, though the real one is stable.", "A non-collinear magnetic order, of which none was calculated, may be lower.", "r²SCAN+U can choose the wrong magnetic order, or give one to a crystal that really has none."], "caution": "The crystal's structure or ground state is in some doubt; see the notes after the results.", "structure": {"cell": {"a": 3.662, "b": 4.996, "c": 6.368, "alpha": 78.21, "beta": 86.43, "gamma": 73.92}, "sites": [["Cu", "1a", 0, 0, 0], ["Cr", "2i", 0.2128, 0.529, 0.6783], ["O", "2i", 0.0969, 0.8363, 0.7451], ["O", "2i", 0.2572, 0.5134, 0.3852], ["O", "2i", 0.3102, 0.2513, 0.8837]], "relaxed_in": "r²SCAN+U (U = 1 eV on Cr)", "starting_structure": "a guess, made by putting other elements into another crystal's structure, and relaxing or resizing it with learned potentials"}, "values": {"infrared_active_lines": 12, "strongest_line_cm-1": 495, "its_intensity_km_per_mol": 2481, "total_intensity_km_per_mol": 7334, "highest_polar_longitudinal_frequency_cm-1": 1004, "lines": [{"frequency_cm-1": 110, "symmetry": "Au", "relative_intensity": 1, "raman_active": false, "kinetic_energy": "Cu 73%, Cr 19%"}, {"frequency_cm-1": 128, "symmetry": "Ag", "relative_intensity": null, "raman_active": true, "kinetic_energy": "O 64%, Cr 36%"}, {"frequency_cm-1": 195, "symmetry": "Ag", "relative_intensity": null, "raman_active": true, "kinetic_energy": "O 73%, Cr 27%"}, {"frequency_cm-1": 200, "symmetry": "Au", "relative_intensity": 2, "raman_active": false, "kinetic_energy": "O 57%, Cu 33%"}, {"frequency_cm-1": 204, "symmetry": "Ag", "relative_intensity": null, "raman_active": true, "kinetic_energy": "O 62%, Cr 38%"}, {"frequency_cm-1": 220, "symmetry": "Au", "relative_intensity": 7, "raman_active": false, "kinetic_energy": "Cu 59%, O 27%"}, {"frequency_cm-1": 260, "symmetry": "Au", "relative_intensity": 0, "raman_active": false, "kinetic_energy": "O 73%, Cu 16%"}, {"frequency_cm-1": 280, "symmetry": "Ag", "relative_intensity": null, "raman_active": true, "kinetic_energy": "O 69%, Cr 31%"}, {"frequency_cm-1": 290, "symmetry": "Au", "relative_intensity": 7, "raman_active": false, "kinetic_energy": "O 83%, Cr 15%"}, {"frequency_cm-1": 296, "symmetry": "Ag", "relative_intensity": null, "raman_active": true, "kinetic_energy": "O 77%, Cr 23%"}, {"frequency_cm-1": 327, "symmetry": "Ag", "relative_intensity": null, "raman_active": true, "kinetic_energy": "O 68%, Cr 32%"}, {"frequency_cm-1": 358, "symmetry": "Au", "relative_intensity": 2, "raman_active": false, "kinetic_energy": "O 77%, Cu 21%"}, {"frequency_cm-1": 380, "symmetry": "Ag", "relative_intensity": null, "raman_active": true, "kinetic_energy": "O 89%"}, {"frequency_cm-1": 411, "symmetry": "Au", "relative_intensity": 3, "raman_active": false, "kinetic_energy": "O 79%"}, {"frequency_cm-1": 441, "symmetry": "Au", "relative_intensity": 18, "raman_active": false, "kinetic_energy": "O 70%, Cu 15%"}, {"frequency_cm-1": 442, "symmetry": "Ag", "relative_intensity": null, "raman_active": true, "kinetic_energy": "O 51%, Cr 49%"}, {"frequency_cm-1": 495, "symmetry": "Au", "relative_intensity": 100, "raman_active": false, "kinetic_energy": "O 86%", "motion": "stretches Cr–O"}, {"frequency_cm-1": 607, "symmetry": "Ag", "relative_intensity": null, "raman_active": true, "kinetic_energy": "O 98%", "motion": "stretches Cr–O"}, {"frequency_cm-1": 651, "symmetry": "Au", "relative_intensity": 26, "raman_active": false, "kinetic_energy": "O 76%, Cr 24%", "motion": "stretches Cr–O"}, {"frequency_cm-1": 716, "symmetry": "Ag", "relative_intensity": null, "raman_active": true, "kinetic_energy": "O 98%", "motion": "stretches Cr–O"}, {"frequency_cm-1": 795, "symmetry": "Au", "relative_intensity": 64, "raman_active": false, "kinetic_energy": "O 78%, Cr 22%", "motion": "stretches Cr–O"}, {"frequency_cm-1": 823, "symmetry": "Ag", "relative_intensity": null, "raman_active": true, "kinetic_energy": "O 72%, Cr 28%", "motion": "stretches Cr–O"}, {"frequency_cm-1": 919, "symmetry": "Au", "relative_intensity": 65, "raman_active": false, "kinetic_energy": "O 76%, Cr 24%", "motion": "stretches Cr–O"}, {"frequency_cm-1": 928, "symmetry": "Ag", "relative_intensity": null, "raman_active": true, "kinetic_energy": "O 79%, Cr 21%", "motion": "stretches Cr–O"}]}, "ground_state": {"method": "r²SCAN+U", "program": "dft", "energy_above_hull_meV_per_atom": 75, "magnetic_order": "ferrimagnetic", "kind_of_order_is_decided_in_this_method": false}, "notes_on_the_results": {"notes": ["The Born charges, as means over directions and each element's atoms, are 1.94 for Cu, 4.06 for Cr and −1.68 for O. A line's dipole needn't follow from the mean Born charges, since their principal values run from 1.47 to 2.76 for Cu and from −4.21 to −0.40 for O.", "The remaining notes are on the crystal's structure and ground state.", "The magnetic order is undecided, since the lowest states are too close to rank with confidence.", "The gap depends on the order: in r²SCAN+U and on the same k-points, another state, with opposed spins and no net moment, has a gap that is 0.11 eV wider.", "The crystal has moments on Cu, which has no U, and in our tests on such compounds the gap in r²SCAN+U was typically a third of HSE06's."]}, "run_times": {"this_property": ["r²SCAN+U finite-difference Γ-point phonons with their ground state (9 atoms, 350 k-points, spin-polarised): 7.8 min on 16 vCPUs (Intel Xeon).", "r²SCAN+U single point with Berry-phase polarisation, 28 runs (9 atoms, 480 k-points, spin-polarised): 24 to 51 s each on 16 vCPUs, summing to 17 min.", "HSE06 single point (9 atoms, 72 k-points, spin-polarised): 3.1 min on 16 vCPUs (Intel Xeon).", "HSE06 DFPT permittivity and Born charges with their ground state (9 atoms, 72 k-points, further k-points of its own for the field's response, spin-polarised): 9.6 min on 16 vCPUs (Intel Xeon).", "Together these used 10 vCPU-hours."]}}